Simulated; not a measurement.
{"formula": "SrFeCuAs2", "space_group": "I-4m2", "property": "magnetocrystalline anisotropy and orbital moments", "method": {"name": "r²SCAN with spin–orbit coupling, in the projected form, by second variation, summed by tetrahedra", "program": "dft", "known_error": "On 20 ferromagnetic metals in our tests, given their measured structures and orders, it had the measured easy direction for 16 and the anisotropy constant within a factor of two for 10, but another order can reverse its sign. r²SCAN has no unique form for spins that can tilt. On 60 random magnets with small cells, in the DFT code but with smearing, older PAW data and coarser k-meshes, the spin–orbit part in its multicollinear form, which we trust less, differed from the projected form's by a median of 21%, and had the other sign for 6. In the projected form, second variation came within 10% of self-consistent runs for 56 of the 58 of those that had both."}, "notes": ["In the calculated order, spins are opposed in all of the Fe–Fe pairs at 4.00 Å and in none at 5.66 Å. The real crystal's pattern can be another.", "The anisotropy is for 0 K, and includes the dipolar energy. We haven't tested the orbital moments against measurements.", "The remaining notes are on the crystal's structure and ground state.", "r²SCAN can give a metal moments that are too large, or that the real one lacks, and can choose the wrong order."], "structure": {"cell": {"a": 4.003, "c": 12.407}, "sites": [["Sr", "2a", 0, 0, 0], ["Fe", "2c", 0, 0.5, 0.25], ["Cu", "2d", 0, 0.5, 0.75], ["As", "4e", 0, 0, 0.3612]], "relaxed_in": "r²SCAN", "starting_structure": "a calculated one from the Alexandria database"}, "values": {"anisotropy_constant_MJ_per_m3": 0.041, "anisotropy_energy_meV_per_magnetic_atom": 0.025, "easy_axis": "[1 −1 0]", "hard_axis": "c", "direction_is_clear_of_the_k_point_error": true, "orbital_moments_μB": {"spins along [1 −1 0]": {"Fe": 0.068}, "spins along [110]": {"Fe": 0.067}}}, "ground_state": {"method": "r²SCAN", "program": "dft", "energy_above_hull_meV_per_atom": 0, "magnetic_order": "antiferromagnetic"}, "notes_on_the_results": {"notes": ["Spin–orbit coupling is added to the collinear state by second variation. In r²SCAN the spin moments within atomic spheres are Fe ±3.04 μB.", "The easiest direction is [1 −1 0]. Spins along [110] cost 0.0252 meV per magnetic atom more, and along c, the hardest, 0.0740. The barrier between the first two is K = 0.041 MJ/m³, to within about 0.005 from the k-points and how they are summed. The order has less symmetry than the crystal, and this is for the domain whose spins are reversed by the shortest step along [1 −1 1] and kept by that along [111].", "In meV per magnetic atom, the energy along [110] less that along [1 −1 0] is made of +0.0216 from spin–orbit coupling in second variation with smearing, +0.0038 from removing the smearing and −0.0002 from the dipolar fields between the atoms (without a sample's shape). Half the change in each element's spin–orbit energy is Sr +0.0014, Fe +0.0215, Cu −0.0007, As −0.0013. That splits what two elements cause together equally between them, and would add up to the first part if second order were exact.", "Orbital moments are means over a site's atoms, projected on orthogonalised (Löwdin) atomic orbitals, in second variation, and positive where parallel to the atom's spin.", "The dipolar part is summed over the spin density of the run without spin–orbit coupling. It leaves out each atom's field on itself, taking an atom to be all the points that lie nearest to it. With touching spheres as the atoms, it would be −0.0001 meV per magnetic atom, in place of −0.0002.", "In its projected form, r²SCAN sees the spin density only along the direction that is being tested, so a tilt of the spins away from that direction has no exchange field.", "The finest k-mesh has 2,400 points. The directions' energies are summed on it by tetrahedra, which have no smearing but converge more slowly with the k-mesh. The density, the spin and orbital moments and the elements' shares have a Gaussian smearing of 0.1 eV. The PAW data and the cutoff, of 561 eV, are the defaults of the DFT code."]}, "run_times": {"this_property": ["r²SCAN single point (10 atoms, 300 k-points, spin-polarised): 25 s on 8 vCPUs (Intel Xeon).", "NumPy and SciPy, dipolar sum over the spin density: 2 s on 8 vCPUs (Intel Xeon).", "r²SCAN single point with force-theorem magnetic anisotropy, continued from the converged state (10 atoms, 300 k-points, 2,400-point k-mesh for the non-self-consistent bands, spin-polarised): 6.0 min on 8 vCPUs (Intel Xeon).", "Together these used 52 vCPU-minutes."]}}